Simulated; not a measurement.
{"formula": "Zr2CuGe2", "space_group": "C2/m", "property": "Bader charges", "method": {"name": "r²SCAN, with Bader's analysis of the density", "program": "our DFT code", "known_error": "In our tests on over 100 crystals, our DFT code's and VASP's mean charges of an element differed by 0.01 e in the median, and by about 0.3 e at most, in perchlorates, where our DFT code's match a calculation with all the electrons."}, "notes": ["Sites are numbered by element in the order of the structure's list, and are given only where an element's atoms differ by 0.05 e or more.", "A Bader charge is not an oxidation state: in a salt it's usually smaller, and in an alloy it also counts how the atoms share the space.", "Our own script averages the atoms' charges, and gives any maximum of the density on a bond between two like atoms of a non-metal or metalloid to those atoms.", "Electrons between the atoms, as in an electride, count as an atom's unless the density has a maximum there."], "values": {"mean_charges_e": {"Zr": 1.38, "Cu": -0.51, "Ge": -1.12}, "charges_of_unlike_sites_e": {"Ge1": -0.88, "Ge2": -1.37}, "mean_basin_volumes_Å3": {"Zr": 15.6, "Cu": 14.4, "Ge": 20.3}}, "structure": {"cell": {"a": 10.166, "b": 3.907, "c": 9.754, "beta": 117.25}, "sites": [["Zr", "4i", 0.0076, 0, 0.175], ["Zr", "4i", 0.1919, 0, 0.6073], ["Cu", "4i", 0.2917, 0, 0.1593], ["Ge", "4i", 0.3534, 0, 0.9347], ["Ge", "4i", 0.4692, 0, 0.6124]], "relaxed_in": "r²SCAN", "starting_structure": "a calculated one from the Alexandria database"}, "ground_state": {"method": "r²SCAN", "program": "our DFT code", "energy_above_hull_meV_per_atom": 16, "magnetic_order": "none"}, "run_times": {"this_property": ["Our DFT code, r²SCAN single point with Bader charges (10 atoms, 540 k-points): 19 s on 16 vCPUs (AMD EPYC)."]}}